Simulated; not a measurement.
{"formula": "Sr10MgRu4O20", "space_group": "I4/m", "property": "band gap and magnetic moments under pressure", "method": {"name": "r²SCAN, from cells of slightly less and more volume with the shape and atoms relaxed, at 0 K", "program": "dft", "known_error": "In our tests of r²SCAN on nine mostly stiff crystals without moments, the gap's dE/d ln V was on average 1.0 eV from the measured one and its dE/dP 7 meV per GPa, though a soft crystal's error per GPa can be many times that, and those tests say nothing of a magnet's slopes."}, "notes": ["The remaining notes are on the crystal's structure and ground state.", "r²SCAN can choose the wrong magnetic order, or give one to a crystal that really has none."], "caution": "Some of these results are doubtful; see the notes after them.", "values": {"gap_slope_with_pressure_meV_per_GPa": 2.6, "gap_slope_with_log_volume_eV": -0.34, "least_direct_gap_slope_with_log_volume_eV": null, "log_moment_slope_with_log_volume": 0.48, "hydrostatic_bulk_modulus_GPa": 133}, "structure": {"cell": {"a": 8.677, "c": 12.734}, "sites": [["Sr", "4e", 0, 0, 0.3535], ["Sr", "16i", 0.0971, 0.2926, 0.1468], ["Mg", "2a", 0, 0, 0], ["Ru", "8h", 0.199, 0.6006, 0], ["O", "4c", 0, 0.5, 0], ["O", "4e", 0, 0, 0.1662], ["O", "8h", 0.1009, 0.7923, 0], ["O", "8h", 0.2988, 0.3991, 0], ["O", "16i", 0.1016, 0.2988, 0.3399]], "relaxed_in": "r²SCAN", "starting_structure": "a guess, made by putting other elements into another crystal's structure, and relaxing or resizing it with learned potentials"}, "ground_state": {"method": "r²SCAN", "program": "dft", "energy_above_hull_meV_per_atom": 0, "band_gap_eV": 0.39, "magnetic_order": "antiferromagnetic"}, "notes_on_the_results": {"notes": ["With 1% less and more volume (steps of 0.01 in ln V), and the shape and atoms relaxed, in the same magnetic order, the pressure changes by +1.37 and −1.30 GPa, which is a bulk modulus of 133 GPa. Each 1% of volume changes a by 0.33% and c by 0.35%.", "The r²SCAN gap changes by +3 meV when squeezed and by −4 meV when stretched, so dE/d ln V is −0.34 eV and dE/dP is 2.6 meV per GPa.", "The least direct gap is given no slope, since the cell folds the bands of a smaller one.", "The integral of the spin density's size, which is 0.26 μB per atom, changes by −0.49% when squeezed and by +0.47% when stretched, so d ln m/d ln V is 0.48.", "A slope of under 1 eV in the volume is within the method's error, so even its sign is unsure.", "The remaining notes are on the crystal's structure and ground state.", "Against the structure on which the magnetic orders were first compared, the lowest one's relaxation strains the crystal by up to 1.1%.", "Without a U, the gap in r²SCAN of a compound with moments on an open d shell can be several times too narrow.", "The ground state leaves out spin–orbit coupling, which is strong on Ru, and can change or remove the moments, and with them the order and any gap."]}, "run_times": {"this_property": ["r²SCAN relaxation in a fixed cell, 5 runs (35 atoms, 75 k-points, spin-polarised): from 34 s (1 step) to 1.7 min (4 steps) on 16 vCPUs (AMD EPYC), summing to 5.4 min.", "r²SCAN single point with band energies, 3 runs (35 atoms, 75 k-points, bands at 31 k-points, spin-polarised): 38 to 50 s each on 16 vCPUs (AMD EPYC), summing to 2.3 min.", "Together these used 2.0 vCPU-hours."]}}